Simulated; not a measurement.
{"material": "Ti₂AlC on Ga₂AsP(001)", "family": "semiconductors under one contact", "design": {"semiconductor": "Ga2AsP", "face": "(001)", "contact": "Ti2AlC"}, "name": "Ti₂AlC on Ga₂AsP(001)", "semiconductor": "Ga2AsP", "semiconductor_face": "(001)", "contact": "Ti2AlC", "contact_structure": "MAX phase", "contact_space_group": "P6_3/mmc", "spin": "none, so any magnetic order is left out", "terminating_element": null, "segregated_element": null, "method": "Periodic cells of alternating semiconductor and contact, each with two interfaces and its own orientation of the contact, which takes the strain. The learned potential PET-MAD chose each cell's endings and arrangement. Our DFT code then relaxed all but the semiconductor's middle in r²SCAN (PAW, 480 eV). A barrier joins r²SCAN's Fermi level to the bulk's HSE06 band edges through the electrostatic potential in that middle, with spin–orbit coupling in the valence edge. It and the interface energy are means of the cell's two interfaces. The interface energy is against the bulk semiconductor and the strained contact, whose strain energy is the learned potential's, at the chemical potentials given, which are in the middle of any range that is left free, and against the pure element for any added atoms. That with no reservoir has each cell at the potentials that favour it least, of those that the two crystals allow with the difference between the two mixed elements held as given. A relaxation has settled once its forces are under 0.12 eV/Å and the next step promises under 0.03 eV, or once they are under 0.35 eV/Å and two steps have gained under 0.03 eV.", "check_against_measurements": {"summary": "The calculated electron barriers were compared with 84 published values, for cleanly laid metals and a few silicides on 16 semiconductors, and their difference between two semiconductors under one contact was 0.42 eV off (root mean square), or 0.38 eV without two partly finished cases. Diamond, SiC, GaN and ZnO were then set aside, as their barriers had been 0.6 to 1.2 eV off in separate checks of changing the contact, and on the other eleven it was 0.30 eV off, against 0.58 eV for predicting none, with barriers that were 0.16 eV too low on average, and nearly 0.4 eV on ZnS, ZnTe and CdTe. The difference between two contacts on one III–V crystal was worse than predicting none, and so was that between two nitrides or other such compounds on Si or Ge. On Ge, counting a later comparison, six of the seven contacts that were calculated under 0.35 eV measure 0.49 to 0.60. The ordered alloys, InAs, GaSb, AlSb, AlP, BP, BAs, BeTe, CdSe, the polar faces of CdS, compound contacts on any of these but Si and Ge, hole barriers, interface energies and the effect of changing the face are unchecked.", "properties": {"electron barrier": {"bar": "missed, with an error in a change of 0.42 eV, against a bar of 0.40 and 1.50 for predicting no change, once two partly finished cases are counted", "least_change_taken_as_resolved": "0.45 eV"}}, "failed": {"a barrier's change between two contacts on one III–V crystal": "an error in a change of 0.22 eV, against a bar of 0.40 and 0.17 for predicting no change", "a barrier's change between two nitrides or other such compounds on Si or Ge": "an error in a change of 0.36 eV, against a bar of 0.40 and 0.26 for predicting no change"}}, "notes": ["arsenic's chemical potential is against its layers as r²SCAN relaxed them, which lie much further apart than in grey arsenic", "every interface is clean and at 0 K; the search lets the outer 3 to 4 Å of each crystal mix, which for a reactive metal can take up most or all of the contact, as that may be only 11 Å thick", "the search is short and can miss the lowest arrangement, and the barriers have no image lowering or band bending", "the k-mesh is shifted to leave out the zone's centre, so states at a band's very edge aren't sampled; a negative barrier means that the Fermi level lies in the band, and its size is rough", "VASP supplied the band edges' small steps from the k-mesh to the true extrema, and the spin–orbit shift", "the two mixed elements' chemical potentials differ as the energies of formation of GaAs and GaP do, or as nearly as the contact allows", "Ga₂AsP is an ordered crystal, which stands for the alloy with equal parts"], "caution": "Some of these results are doubtful; see the notes after them.", "electron_barrier_eV": 0.78, "hole_barrier_eV": 1.03, "hse06_band_gap_eV": 1.81, "interface_energy_J_per_m2": -0.25, "interface_energy_with_no_reservoir_J_per_m2": 1.08, "values_are": "means over the cells", "cells_without_a_result": 0, "barrier_standard_error_eV": 0.1, "barrier_standard_error_is": "from the 0.14 eV by which such a contact's cells usually scatter", "chemical_potentials_against_the_elements_eV": {"Ga": -0.44, "As": -0.44, "P": -0.59, "Ti": -0.55, "Al": -1.1, "C": -1.1}, "cells": [{"contact_face": "(0001)", "contact_strains_percent": [5.1, 1.1], "area_angstrom2": 77.2, "formula": "C36Al27As25Ga45P25Ti73", "electron_barrier_eV": 0.81, "hole_barrier_eV": 0.99, "interface_energy_J_per_m2": -0.26, "k_mesh": [6, 2, 1], "largest_force_eV_per_angstrom": 0.047, "relaxation_settled": true, "thickest_mixed_layer_angstrom": 0.4, "contact_atoms": 136, "contact_atoms_over_3.6_angstrom_from_the_semiconductors": 102, "structure_from_the_learned_potential": {"lattice_angstrom": [[3.93, 3.931, 0.0], [-11.791, 7.861, 0.0], [-2.53, -1.294, 51.363]], "species": ["Ti", "Ti", "Ti", "Ti", "Ti", "Ti", "Ti", "Ti", "Ti", "C", "C", "C", "C", "C", "C", "C", "C", "C", "Ti", "Ti", "Ti", "Ti", "Ti", "Ti", "Ti", "Ti", "Ti", "P", "P", "P", "P", "P", "Ga", "Ga", "Ga", "Ga", "Ga", "As", "As", "As", "As", "As", "Ga", "Ga", "Ga", "Ga", "Ga", "P", "P", "P", "P", "P", "Ga", "Ga", "Ga", "Ga", "Ga", "As", "As", "As", "As", "As", "Ga", "Ga", "Ga", "Ga", "Ga", "P", "P", "P", "P", "P", "Ga", "Ga", "Ga", "Ga", "Ga", "As", "As", "As", "As", "As", "Ga", "Ga", "Ga", "Ga", "Ga", "P", "P", "P", "P", "P", "Ga", "Ga", "Ga", "Ga", "Ga", "As", "As", "As", "As", "As", "Ga", "Ga", "Ga", "Ga", "Ga", "P", "P", "P", "P", "P", "Ga", "Ga", "Ga", "Ga", "Ti", "Ga", "As", "As", "As", "As", "As", "Ti", "Ti", "Ti", "Ti", "Ti", "Ti", "Ti", "Ti", "Ti", "C", "C", "C", "C", "C", "C", "C", "C", "C", "Ti", "Ti", "Ti", "Ti", "Ti", "Ti", "Ti", "Ti", "Ti", "Al", "Al", "Al", "Al", "Al", "Al", "Al", "Al", "Al", "Ti", "Ti", "Ti", "Ti", "Ti", "Ti", "Ti", "Ti", "Ti", "C", "C", "C", "C", "C", "C", "C", "C", "C", "Ti", "Ti", "Ti", "Ti", "Ti", "Ti", "Ti", "Ti", "Ti", "Al", "Al", "Al", "Al", "Al", "Al", "Al", "Al", "Al", "Ti", "Ti", "Ti", "Ti", "Ti", "Ti", "Ti", "Ti", "Ti", "C", "C", "C", "C", "C", "C", "C", "C", "C", "Ti", "Ti", "Ti", "Ti", "Ti", "Ti", "Ti", "Ti", "Ti", "Al", "Al", "Al", "Al", "Al", "Al", "Al", "Al", "Al"], "cartesian_positions_angstrom": [[-7.882, 5.374, -16.652], [-7.013, 8.448, -16.652], [2.623, 2.743, -16.648], [-4.799, 6.228, -16.642], [-10.065, 7.558, -16.638], [-0.45, 1.877, -16.638], [-1.751, 7.117, -16.626], [0.402, 4.955, -16.632], [-2.636, 4.073, -16.611], [2.175, 4.483, -15.586], [-5.263, 7.993, -15.585], [-6.116, 4.928, -15.527], [-0.891, 3.643, -15.507], [-8.304, 7.129, -15.507], [1.301, 1.451, -15.499], [-7.439, 10.185, -15.466], [-3.93, 2.755, -15.455], [-3.079, 5.833, -15.455], [-6.53, 6.69, -14.463], [0.877, 3.223, -14.453], [-8.788, 8.838, -14.413], [-3.524, 7.611, -14.393], [-2.153, 2.28, -14.373], [-5.703, 9.749, -14.373], [-0.006, 0.137, -14.359], [-4.381, 4.456, -14.356], [-1.393, 5.415, -14.335], [-9.874, 7.635, -12.551], [2.012, 4.225, -12.533], [-5.84, 8.0, -12.53], [-1.9, 7.5, -12.511], [-2.072, 3.89, -12.508], [-0.018, 3.965, -11.217], [-7.852, 7.852, -11.217], [-3.903, 7.827, -11.168], [-11.786, 7.877, -11.145], [-3.938, 3.916, -11.084], [-7.826, 5.89, -9.774], [0.035, 2.0, -9.763], [-7.893, 9.813, -9.766], [-3.96, 5.896, -9.706], [-0.002, 5.869, -9.708], [-5.896, 9.823, -8.352], [-1.939, 1.961, -8.316], [-1.977, 5.882, -8.288], [-9.822, 9.83, -8.289], [-5.911, 5.907, -8.275], [-9.827, 7.847, -6.974], [-5.9, 3.926, -6.956], [-5.899, 7.879, -6.961], [1.974, 3.935, -6.957], [-1.966, 3.917, -6.955], [-7.861, 7.862, -5.61], [-3.93, 3.931, -5.61], [-3.93, 7.862, -5.61], [0.0, 0.0, -5.61], [0.0, 3.931, -5.61], [-7.861, 9.827, -4.171], [-3.93, 5.896, -4.171], [-7.861, 5.896, -4.171], [0.0, 1.965, -4.171], [0.0, 5.896, -4.171], [-9.826, 9.827, -2.731], [-5.896, 5.896, -2.731], [-5.896, 9.827, -2.731], [-1.965, 1.965, -2.731], [-1.965, 5.896, -2.731], [-9.826, 7.862, -1.39], [-5.896, 3.931, -1.39], [-5.896, 7.862, -1.39], [1.965, 3.931, -1.39], [-1.965, 3.931, -1.39], [-7.861, 7.862, -0.048], [-3.93, 3.931, -0.048], [-3.93, 7.862, -0.048], [0.0, 0.0, -0.048], [0.0, 3.931, -0.048], [-7.861, 9.827, 1.39], [-3.93, 5.896, 1.39], [-7.861, 5.896, 1.39], [0.0, 1.965, 1.39], [0.0, 5.896, 1.39], [-9.826, 9.827, 2.83], [-5.896, 5.896, 2.83], [-5.896, 9.827, 2.83], [-1.965, 1.965, 2.83], [-1.965, 5.896, 2.83], [-9.826, 7.862, 4.172], [-5.896, 3.931, 4.172], [-5.896, 7.862, 4.172], [1.965, 3.931, 4.172], [-1.965, 3.931, 4.172], [-7.861, 7.862, 5.513], [-3.93, 3.931, 5.513], [-3.93, 7.862, 5.513], [0.0, 0.0, 5.513], [0.0, 3.931, 5.513], [-7.835, 9.812, 6.967], [-3.948, 5.909, 6.982], [-7.852, 5.896, 6.996], [-0.032, 1.961, 6.928], [0.001, 5.902, 6.924], [-9.85, 9.777, 8.318], [-1.988, 2.017, 8.365], [-1.942, 5.883, 8.356], [-5.882, 9.792, 8.453], [-5.896, 5.937, 8.475], [1.797, 3.92, 9.603], [-5.74, 3.896, 9.692], [-9.829, 7.852, 9.722], [-1.905, 3.957, 9.759], [-5.83, 7.89, 9.915], [3.76, 3.931, 10.724], [-3.726, 7.856, 10.956], [-3.845, 3.943, 11.073], [0.012, 3.903, 11.164], [-9.626, 7.907, 12.164], [-6.463, 8.043, 12.268], [-7.88, 5.915, 12.414], [0.015, 1.744, 12.49], [-8.198, 10.06, 12.523], [-4.032, 5.912, 12.53], [0.322, 5.943, 12.544], [-6.024, 6.298, 14.452], [1.463, 2.694, 14.492], [-3.836, 4.083, 14.485], [-1.673, 1.906, 14.5], [-2.993, 7.132, 14.528], [-11.262, 7.594, 14.555], [-5.209, 9.361, 14.555], [-0.784, 4.977, 14.576], [-8.175, 8.437, 14.592], [-5.583, 4.528, 15.566], [-0.333, 3.206, 15.603], [-4.714, 7.591, 15.611], [2.698, 4.096, 15.619], [-2.544, 5.404, 15.624], [-9.94, 8.898, 15.673], [-7.768, 6.7, 15.678], [-3.421, 2.337, 15.683], [-6.905, 9.783, 15.704], [-4.29, 5.831, 16.744], [-7.317, 4.957, 16.752], [0.959, 4.509, 16.757], [-2.106, 3.648, 16.754], [0.084, 1.483, 16.768], [-1.238, 6.723, 16.76], [-8.654, 10.221, 16.797], [-6.451, 8.006, 16.795], [-9.519, 7.16, 16.81], [-1.67, 1.898, 19.009], [1.372, 2.777, 19.016], [-3.858, 4.09, 19.003], [-0.804, 4.952, 19.008], [-6.024, 6.245, 19.008], [-2.986, 7.134, 19.006], [-8.211, 8.456, 19.03], [-5.143, 9.303, 19.019], [-11.292, 7.594, 19.025], [0.953, 4.522, 21.253], [0.079, 1.466, 21.256], [-1.23, 6.705, 21.25], [-2.104, 3.648, 21.251], [-7.341, 4.955, 21.255], [-4.285, 5.83, 21.256], [-9.526, 7.141, 21.25], [-6.466, 8.012, 21.251], [-8.655, 10.201, 21.253], [-3.414, 2.338, 22.379], [-0.357, 3.213, 22.382], [-5.595, 4.52, 22.382], [-2.538, 5.395, 22.38], [-7.779, 6.705, 22.38], [-4.721, 7.578, 22.383], [-9.963, 8.889, 22.381], [-6.906, 9.762, 22.379], [2.7, 4.086, 22.382], [-1.667, 1.902, 23.508], [1.391, 2.775, 23.508], [-3.848, 4.084, 23.508], [-0.792, 4.959, 23.507], [-6.032, 6.268, 23.508], [-2.974, 7.141, 23.509], [-8.216, 8.452, 23.507], [-5.159, 9.325, 23.507], [-11.273, 7.578, 23.508], [0.963, 4.533, 25.751], [0.089, 1.475, 25.751], [-1.219, 6.716, 25.751], [-2.093, 3.659, 25.751], [-7.334, 4.969, 25.751], [-4.277, 5.842, 25.751], [-9.517, 7.152, 25.75], [-6.461, 8.026, 25.75], [-8.645, 10.209, 25.75], [-1.665, 1.904, 27.991], [1.391, 2.777, 27.99], [-3.848, 4.087, 27.989], [-0.791, 4.96, 27.99], [-6.032, 6.271, 27.99], [-2.975, 7.144, 27.989], [-8.216, 8.453, 27.99], [-5.158, 9.328, 27.99], [-11.273, 7.581, 27.989], [-3.411, 2.34, 29.117], [-0.356, 3.213, 29.12], [-5.595, 4.523, 29.116], [-2.538, 5.396, 29.116], [-7.779, 6.706, 29.119], [-4.722, 7.58, 29.118], [-9.964, 8.89, 29.115], [-6.905, 9.763, 29.116], [2.701, 4.087, 29.116], [0.954, 4.524, 30.246], [0.081, 1.465, 30.246], [-1.229, 6.708, 30.242], [-2.104, 3.651, 30.247], [-7.341, 4.958, 30.246], [-4.284, 5.832, 30.244], [-9.528, 7.144, 30.245], [-6.47, 8.017, 30.246], [-8.654, 10.201, 30.24], [-1.681, 1.893, 32.483], [1.394, 2.765, 32.485], [-3.872, 4.078, 32.496], [-0.809, 4.971, 32.493], [-6.026, 6.249, 32.485], [-2.972, 7.12, 32.493], [-8.234, 8.458, 32.484], [-5.169, 9.317, 32.48], [-11.292, 7.562, 32.481]]}, "structure_relaxed_in_r2scan": {"lattice_angstrom": [[3.93, 3.931, 0.0], [-11.791, 7.861, 0.0], [-2.511, -1.294, 51.39]], "species": ["Ti", "Ti", "Ti", "Ti", "Ti", "Ti", "Ti", "Ti", "Ti", "C", "C", "C", "C", "C", "C", "C", "C", "C", "Ti", "Ti", "Ti", "Ti", "Ti", "Ti", "Ti", "Ti", "Ti", "P", "P", "P", "P", "P", "Ga", "Ga", "Ga", "Ga", "Ga", "As", "As", "As", "As", "As", "Ga", "Ga", "Ga", "Ga", "Ga", "P", "P", "P", "P", "P", "Ga", "Ga", "Ga", "Ga", "Ga", "As", "As", "As", "As", "As", "Ga", "Ga", "Ga", "Ga", "Ga", "P", "P", "P", "P", "P", "Ga", "Ga", "Ga", "Ga", "Ga", "As", "As", "As", "As", "As", "Ga", "Ga", "Ga", "Ga", "Ga", "P", "P", "P", "P", "P", "Ga", "Ga", "Ga", "Ga", "Ga", "As", "As", "As", "As", "As", "Ga", "Ga", "Ga", "Ga", "Ga", "P", "P", "P", "P", "P", "Ga", "Ga", "Ga", "Ga", "Ti", "Ga", "As", "As", "As", "As", "As", "Ti", "Ti", "Ti", "Ti", "Ti", "Ti", "Ti", "Ti", "Ti", "C", "C", "C", "C", "C", "C", "C", "C", "C", "Ti", "Ti", "Ti", "Ti", "Ti", "Ti", "Ti", "Ti", "Ti", "Al", "Al", "Al", "Al", "Al", "Al", "Al", "Al", "Al", "Ti", "Ti", "Ti", "Ti", "Ti", "Ti", "Ti", "Ti", "Ti", "C", "C", "C", "C", "C", "C", "C", "C", "C", "Ti", "Ti", "Ti", "Ti", "Ti", "Ti", "Ti", "Ti", "Ti", "Al", "Al", "Al", "Al", "Al", "Al", "Al", "Al", "Al", "Ti", "Ti", "Ti", "Ti", "Ti", "Ti", "Ti", "Ti", "Ti", "C", "C", "C", "C", "C", "C", "C", "C", "C", "Ti", "Ti", "Ti", "Ti", "Ti", "Ti", "Ti", "Ti", "Ti", "Al", "Al", "Al", "Al", "Al", "Al", "Al", "Al", "Al"], "cartesian_positions_angstrom": [[-7.898, 5.386, -16.63], [-7.023, 8.465, -16.636], [2.616, 2.753, -16.648], [-4.81, 6.236, -16.632], [-10.073, 7.564, -16.627], [-0.46, 1.885, -16.632], [-1.763, 7.122, -16.613], [0.387, 4.974, -16.613], [-2.644, 4.088, -16.601], [2.161, 4.488, -15.581], [-5.283, 7.997, -15.57], [-6.135, 4.932, -15.524], [-0.907, 3.649, -15.496], [-8.317, 7.148, -15.489], [1.292, 1.462, -15.497], [-7.444, 10.204, -15.444], [-3.935, 2.773, -15.428], [-3.089, 5.845, -15.431], [-6.54, 6.691, -14.458], [0.869, 3.224, -14.457], [-8.804, 8.861, -14.406], [-3.55, 7.622, -14.385], [-2.151, 2.293, -14.375], [-5.704, 9.77, -14.367], [-0.022, 0.159, -14.366], [-4.404, 4.476, -14.362], [-1.398, 5.422, -14.336], [-9.874, 7.663, -12.538], [2.027, 4.198, -12.536], [-5.81, 7.986, -12.532], [-1.891, 7.502, -12.514], [-2.051, 3.901, -12.493], [-0.006, 3.948, -11.225], [-7.84, 7.837, -11.232], [-3.87, 7.83, -11.18], [-11.782, 7.879, -11.143], [-3.934, 3.918, -11.097], [-7.819, 5.886, -9.765], [0.029, 1.993, -9.742], [-7.881, 9.807, -9.764], [-3.951, 5.899, -9.704], [0.006, 5.866, -9.709], [-5.89, 9.819, -8.343], [-1.944, 1.955, -8.3], [-1.968, 5.884, -8.286], [-9.816, 9.824, -8.287], [-5.902, 5.907, -8.269], [-9.824, 7.846, -6.965], [-5.897, 3.927, -6.949], [-5.897, 7.878, -6.951], [1.974, 3.927, -6.948], [-1.965, 3.92, -6.948], [-7.861, 7.862, -5.61], [-3.93, 3.931, -5.61], [-3.93, 7.862, -5.61], [0.0, 0.0, -5.61], [0.0, 3.931, -5.61], [-7.861, 9.827, -4.171], [-3.93, 5.896, -4.171], [-7.861, 5.896, -4.171], [0.0, 1.965, -4.171], [0.0, 5.896, -4.171], [-9.826, 9.827, -2.731], [-5.896, 5.896, -2.731], [-5.896, 9.827, -2.731], [-1.965, 1.965, -2.731], [-1.965, 5.896, -2.731], [-9.826, 7.862, -1.39], [-5.896, 3.931, -1.39], [-5.896, 7.862, -1.39], [1.965, 3.931, -1.39], [-1.965, 3.931, -1.39], [-7.861, 7.862, -0.048], [-3.93, 3.931, -0.048], [-3.93, 7.862, -0.048], [0.0, 0.0, -0.048], [0.0, 3.931, -0.048], [-7.861, 9.827, 1.39], [-3.93, 5.896, 1.39], [-7.861, 5.896, 1.39], [0.0, 1.965, 1.39], [0.0, 5.896, 1.39], [-9.826, 9.827, 2.83], [-5.896, 5.896, 2.83], [-5.896, 9.827, 2.83], [-1.965, 1.965, 2.83], [-1.965, 5.896, 2.83], [-9.826, 7.862, 4.172], [-5.896, 3.931, 4.172], [-5.896, 7.862, 4.172], [1.965, 3.931, 4.172], [-1.965, 3.931, 4.172], [-7.861, 7.862, 5.513], [-3.93, 3.931, 5.513], [-3.93, 7.862, 5.513], [0.0, 0.0, 5.513], [0.0, 3.931, 5.513], [-7.836, 9.816, 6.961], [-3.946, 5.908, 6.97], [-7.849, 5.896, 6.987], [-0.025, 1.962, 6.93], [0.011, 5.9, 6.914], [-9.846, 9.781, 8.332], [-1.984, 2.012, 8.375], [-1.933, 5.882, 8.343], [-5.882, 9.794, 8.455], [-5.891, 5.947, 8.478], [1.813, 3.924, 9.624], [-5.725, 3.895, 9.669], [-9.803, 7.858, 9.692], [-1.893, 3.962, 9.747], [-5.798, 7.889, 9.898], [3.792, 3.934, 10.729], [-3.698, 7.856, 10.961], [-3.833, 3.966, 11.059], [0.011, 3.919, 11.192], [-9.612, 7.93, 12.165], [-6.48, 8.011, 12.267], [-7.879, 5.898, 12.406], [0.021, 1.755, 12.492], [-8.186, 10.06, 12.532], [-4.089, 5.91, 12.51], [0.335, 5.986, 12.54], [-6.036, 6.297, 14.446], [1.463, 2.688, 14.491], [-3.836, 4.079, 14.461], [-1.674, 1.906, 14.498], [-3.005, 7.146, 14.492], [-11.248, 7.577, 14.562], [-5.22, 9.38, 14.541], [-0.793, 4.968, 14.545], [-8.203, 8.426, 14.598], [-5.583, 4.53, 15.532], [-0.34, 3.198, 15.58], [-4.721, 7.594, 15.58], [2.697, 4.098, 15.601], [-2.547, 5.41, 15.59], [-9.95, 8.896, 15.686], [-7.771, 6.701, 15.668], [-3.434, 2.329, 15.653], [-6.907, 9.776, 15.707], [-4.293, 5.83, 16.716], [-7.317, 4.958, 16.729], [0.956, 4.504, 16.728], [-2.115, 3.649, 16.721], [0.075, 1.485, 16.76], [-1.247, 6.726, 16.727], [-8.654, 10.229, 16.794], [-6.449, 8.001, 16.774], [-9.521, 7.153, 16.811], [-1.698, 1.886, 18.997], [1.356, 2.771, 19.01], [-3.874, 4.076, 18.986], [-0.816, 4.937, 18.989], [-6.041, 6.23, 18.998], [-3.008, 7.118, 18.99], [-8.22, 8.445, 19.023], [-5.148, 9.292, 19.01], [-11.301, 7.578, 19.023], [0.955, 4.527, 21.258], [0.082, 1.471, 21.258], [-1.226, 6.71, 21.252], [-2.101, 3.653, 21.255], [-7.338, 4.96, 21.258], [-4.282, 5.836, 21.255], [-9.523, 7.146, 21.254], [-6.462, 8.018, 21.256], [-8.651, 10.205, 21.256], [-3.413, 2.342, 22.377], [-0.356, 3.216, 22.38], [-5.593, 4.523, 22.378], [-2.538, 5.398, 22.376], [-7.778, 6.708, 22.378], [-4.72, 7.581, 22.381], [-9.963, 8.892, 22.38], [-6.905, 9.765, 22.378], [2.701, 4.089, 22.38], [-1.668, 1.904, 23.502], [1.39, 2.776, 23.503], [-3.849, 4.086, 23.501], [-0.794, 4.962, 23.502], [-6.032, 6.269, 23.502], [-2.974, 7.142, 23.502], [-8.217, 8.453, 23.502], [-5.159, 9.328, 23.502], [-11.274, 7.58, 23.503], [0.977, 4.545, 25.756], [0.102, 1.487, 25.756], [-1.206, 6.729, 25.756], [-2.08, 3.671, 25.756], [-7.32, 4.981, 25.756], [-4.264, 5.854, 25.755], [-9.503, 7.164, 25.756], [-6.446, 8.037, 25.756], [-8.633, 10.221, 25.756], [-1.665, 1.904, 28.01], [1.39, 2.777, 28.008], [-3.849, 4.087, 28.008], [-0.791, 4.96, 28.009], [-6.033, 6.271, 28.01], [-2.976, 7.145, 28.008], [-8.216, 8.452, 28.008], [-5.158, 9.327, 28.009], [-11.274, 7.581, 28.008], [-3.41, 2.342, 29.133], [-0.355, 3.215, 29.136], [-5.594, 4.525, 29.132], [-2.537, 5.399, 29.131], [-7.778, 6.707, 29.135], [-4.721, 7.582, 29.135], [-9.962, 8.892, 29.131], [-6.904, 9.765, 29.13], [2.702, 4.089, 29.132], [0.958, 4.528, 30.257], [0.085, 1.469, 30.257], [-1.225, 6.71, 30.254], [-2.1, 3.655, 30.256], [-7.338, 4.962, 30.258], [-4.281, 5.836, 30.255], [-9.523, 7.146, 30.255], [-6.466, 8.021, 30.256], [-8.65, 10.203, 30.251], [-1.689, 1.894, 32.509], [1.387, 2.754, 32.507], [-3.883, 4.069, 32.517], [-0.822, 4.963, 32.517], [-6.039, 6.245, 32.513], [-2.982, 7.105, 32.516], [-8.247, 8.452, 32.507], [-5.176, 9.314, 32.508], [-11.297, 7.548, 32.504]]}}, {"contact_face": "(0001)", "contact_strains_percent": [5.1, -2.0], "area_angstrom2": 108.1, "formula": "C39Al26As35Ga63P35Ti78", "electron_barrier_eV": 0.74, "hole_barrier_eV": 1.07, "interface_energy_J_per_m2": -0.25, "rough_electron_barriers_at_the_semiconductors_upper_and_lower_faces_from_the_field_in_its_middle_eV": [0.67, 0.82], "k_mesh": [6, 2, 1], "largest_force_eV_per_angstrom": 0.046, "relaxation_settled": true, "thickest_mixed_layer_angstrom": 0.0, "contact_atoms": 143, "contact_atoms_over_3.6_angstrom_from_the_semiconductors": 97, "structure_from_the_learned_potential": {"lattice_angstrom": [[3.93, 3.931, 0.0], [-15.722, 11.792, 0.0], [0.896, 1.544, 44.799]], "species": ["Ti", "Ti", "Ti", "Ti", "Ti", "Ti", "Ti", "Ti", "Ti", "Ti", "Ti", "Ti", "Ti", "C", "C", "C", "C", "C", "C", "C", "C", "C", "C", "C", "C", "C", "Ti", "Ti", "Ti", "Ti", "Ti", "Ti", "Ti", "Ti", "Ti", "Ti", "Ti", "Ti", "Ti", "P", "P", "P", "P", "P", "P", "P", "Ga", "Ga", "Ga", "Ga", "Ga", "Ga", "Ga", "As", "As", "As", "As", "As", "As", "As", "Ga", "Ga", "Ga", "Ga", "Ga", "Ga", "Ga", "P", "P", "P", "P", "P", "P", "P", "Ga", "Ga", "Ga", "Ga", "Ga", "Ga", "Ga", "As", "As", "As", "As", "As", "As", "As", "Ga", "Ga", "Ga", "Ga", "Ga", "Ga", "Ga", "P", "P", "P", "P", "P", "P", "P", "Ga", "Ga", "Ga", "Ga", "Ga", "Ga", "Ga", "As", "As", "As", "As", "As", "As", "As", "Ga", "Ga", "Ga", "Ga", "Ga", "Ga", "Ga", "P", "P", "P", "P", "P", "P", "P", "Ga", "Ga", "Ga", "Ga", "Ga", "Ga", "Ga", "As", "As", "As", "As", "As", "As", "As", "Ga", "Ga", "Ga", "Ga", "Ga", "Ga", "Ga", "P", "P", "P", "P", "P", "P", "P", "Ga", "Ga", "Ga", "Ga", "Ga", "Ga", "Ga", "As", "As", "As", "As", "As", "As", "As", "Ti", "Ti", "Ti", "Ti", "Ti", "Ti", "Ti", "Ti", "Ti", "Ti", "Ti", "Ti", "Ti", "C", "C", "C", "C", "C", "C", "C", "C", "C", "C", "C", "C", "C", "Ti", "Ti", "Ti", "Ti", "Ti", "Ti", "Ti", "Ti", "Ti", "Ti", "Ti", "Ti", "Ti", "Al", "Al", "Al", "Al", "Al", "Al", "Al", "Al", "Al", "Al", "Al", "Al", "Al", "Ti", "Ti", "Ti", "Ti", "Ti", "Ti", "Ti", "Ti", "Ti", "Ti", "Ti", "Ti", "Ti", "C", "C", "C", "C", "C", "C", "C", "C", "C", "C", "C", "C", "C", "Ti", "Ti", "Ti", "Ti", "Ti", "Ti", "Ti", "Ti", "Ti", "Ti", "Ti", "Ti", "Ti", "Al", "Al", "Al", "Al", "Al", "Al", "Al", "Al", "Al", "Al", "Al", "Al", "Al"], "cartesian_positions_angstrom": [[-13.242, 10.719, -16.684], [-3.898, 5.285, -16.682], [-5.083, 10.415, -16.684], [-2.994, 8.325, -16.68], [-11.154, 8.628, -16.682], [-0.852, 6.176, -16.674], [-12.352, 13.749, -16.674], [0.326, 1.065, -16.671], [-8.124, 9.518, -16.677], [-6.012, 7.397, -16.671], [-10.243, 11.637, -16.668], [-1.764, 3.159, -16.662], [1.245, 4.083, -16.651], [-13.652, 12.422, -15.603], [-9.429, 8.204, -15.606], [-5.21, 3.98, -15.595], [-2.162, 4.868, -15.558], [2.955, 3.689, -15.543], [-6.4, 9.116, -15.537], [-8.52, 11.25, -15.538], [-4.282, 7.006, -15.525], [-10.633, 13.365, -15.52], [-0.039, 2.766, -15.484], [-11.535, 10.333, -15.492], [0.843, 5.812, -15.481], [-7.319, 6.107, -15.486], [-6.782, 10.854, -14.468], [-2.54, 6.59, -14.46], [-11.038, 15.104, -14.46], [-4.721, 8.684, -14.42], [-8.962, 12.947, -14.416], [-3.506, 3.63, -14.406], [1.706, 2.316, -14.394], [-9.811, 9.914, -14.389], [-0.458, 4.445, -14.375], [-5.617, 5.71, -14.38], [-7.727, 7.835, -14.373], [-11.931, 12.041, -14.372], [-1.421, 1.492, -14.356], [-9.915, 11.65, -12.547], [-5.898, 7.586, -12.545], [-9.757, 8.091, -12.54], [-1.926, 7.95, -12.527], [-13.725, 12.01, -12.524], [1.869, 3.895, -12.511], [-1.905, 3.621, -12.508], [-7.865, 11.805, -11.243], [-0.033, 0.03, -11.203], [-3.908, 7.84, -11.187], [-3.911, 3.898, -11.164], [-7.837, 7.851, -11.156], [-11.799, 11.821, -11.123], [-0.003, 3.918, -11.086], [-7.826, 9.848, -9.779], [-3.899, 5.879, -9.756], [-11.816, 9.814, -9.765], [-3.957, 9.808, -9.752], [-11.773, 13.798, -9.742], [-0.003, 1.942, -9.707], [-0.026, 5.896, -9.705], [-9.818, 9.828, -8.349], [-5.897, 5.89, -8.337], [-13.741, 13.755, -8.3], [-9.821, 13.757, -8.29], [-5.898, 9.835, -8.291], [-1.977, 1.952, -8.287], [-1.976, 5.9, -8.271], [-13.749, 11.792, -6.956], [-9.823, 7.876, -6.968], [-9.828, 11.779, -6.971], [-1.968, 7.873, -6.957], [-5.898, 7.852, -6.972], [1.962, 3.921, -6.951], [-1.968, 3.923, -6.952], [-11.791, 11.792, -5.61], [-7.861, 7.862, -5.61], [-7.861, 11.792, -5.61], [-3.93, 3.931, -5.61], [-3.93, 7.862, -5.61], [0.0, 0.0, -5.61], [0.0, 3.931, -5.61], [-11.791, 13.758, -4.171], [-7.861, 9.827, -4.171], [-11.791, 9.827, -4.171], [-3.93, 5.896, -4.171], [-3.93, 9.827, -4.171], [0.0, 1.965, -4.171], [0.0, 5.896, -4.171], [-13.756, 13.758, -2.731], [-9.826, 9.827, -2.731], [-9.826, 13.758, -2.731], [-5.896, 5.896, -2.731], [-5.896, 9.827, -2.731], [-1.965, 1.965, -2.731], [-1.965, 5.896, -2.731], [-13.756, 11.792, -1.39], [-9.826, 7.862, -1.39], [-9.826, 11.792, -1.39], [-1.965, 7.862, -1.39], [-5.896, 7.862, -1.39], [1.965, 3.931, -1.39], [-1.965, 3.931, -1.39], [-11.791, 11.792, -0.048], [-7.861, 7.862, -0.048], [-7.861, 11.792, -0.048], [-3.93, 3.931, -0.048], [-3.93, 7.862, -0.048], [0.0, 0.0, -0.048], [0.0, 3.931, -0.048], [-11.791, 13.758, 1.39], [-7.861, 9.827, 1.39], [-11.791, 9.827, 1.39], [-3.93, 5.896, 1.39], [-3.93, 9.827, 1.39], [0.0, 1.965, 1.39], [0.0, 5.896, 1.39], [-13.756, 13.758, 2.83], [-9.826, 9.827, 2.83], [-9.826, 13.758, 2.83], [-5.896, 5.896, 2.83], [-5.896, 9.827, 2.83], [-1.965, 1.965, 2.83], [-1.965, 5.896, 2.83], [-13.756, 11.792, 4.172], [-9.826, 7.862, 4.172], [-9.826, 11.792, 4.172], [-1.965, 7.862, 4.172], [-5.896, 7.862, 4.172], [1.965, 3.931, 4.172], [-1.965, 3.931, 4.172], [-11.791, 11.792, 5.513], [-7.861, 7.862, 5.513], [-7.861, 11.792, 5.513], [-3.93, 3.931, 5.513], [-3.93, 7.862, 5.513], [0.0, 0.0, 5.513], [0.0, 3.931, 5.513], [-11.788, 13.759, 6.95], [-7.863, 9.821, 6.952], [-11.787, 9.828, 6.949], [-3.944, 5.893, 6.962], [-3.922, 9.827, 6.963], [-0.013, 1.966, 6.954], [0.006, 5.896, 6.966], [1.96, 1.976, 8.365], [-9.82, 13.767, 8.375], [-5.897, 9.823, 8.377], [-9.826, 9.817, 8.382], [-1.972, 5.898, 8.38], [-1.963, 1.967, 8.415], [-5.898, 5.891, 8.42], [-9.818, 11.793, 9.708], [-13.761, 11.813, 9.708], [-9.856, 7.847, 9.731], [-1.96, 3.952, 9.746], [-5.896, 7.881, 9.752], [1.972, 3.906, 9.749], [-1.981, 7.835, 9.762], [-11.79, 11.791, 11.002], [-7.889, 7.865, 11.031], [-3.931, 3.916, 11.059], [-15.704, 11.783, 11.061], [0.007, 3.91, 11.078], [-7.885, 11.824, 11.08], [-3.943, 7.872, 11.11], [-11.76, 9.899, 12.526], [-11.551, 13.717, 12.526], [-8.027, 9.804, 12.538], [-0.071, 1.929, 12.546], [-4.094, 5.848, 12.552], [0.218, 5.904, 12.554], [-7.743, 5.968, 12.556], [-9.37, 13.222, 14.489], [-3.921, 3.825, 14.503], [-8.128, 8.027, 14.504], [-1.794, 1.705, 14.507], [-5.991, 5.904, 14.515], [-12.343, 12.277, 14.509], [-10.193, 10.115, 14.519], [-11.505, 15.332, 14.528], [-5.112, 8.982, 14.542], [-0.863, 4.745, 14.546], [1.265, 2.572, 14.575], [-7.248, 11.071, 14.576], [-2.994, 6.818, 14.592], [-2.194, 3.412, 15.612], [-13.689, 10.974, 15.603], [-10.647, 11.859, 15.603], [-6.418, 7.629, 15.615], [0.836, 4.311, 15.64], [-5.518, 10.661, 15.644], [-3.4, 8.551, 15.659], [-1.269, 6.429, 15.665], [-11.565, 8.864, 15.66], [-12.744, 13.983, 15.676], [-0.067, 1.309, 15.704], [-8.506, 9.749, 15.708], [-4.286, 5.529, 15.716], [-11.962, 10.572, 16.772], [-11.039, 13.582, 16.783], [-7.722, 6.337, 16.79], [0.446, 6.036, 16.793], [-8.94, 11.489, 16.789], [-0.479, 3.019, 16.798], [-9.834, 8.45, 16.795], [-14.058, 12.672, 16.795], [-5.601, 4.222, 16.802], [-4.71, 7.251, 16.804], [2.559, 3.924, 16.801], [-2.572, 5.11, 16.81], [-6.807, 9.339, 16.806], [-1.764, 1.722, 19.062], [1.261, 2.622, 19.062], [-3.874, 3.825, 19.064], [-0.845, 4.742, 19.066], [-6.0, 5.952, 19.063], [-2.969, 6.856, 19.068], [-8.11, 8.057, 19.061], [-5.08, 8.977, 19.065], [-10.236, 10.186, 19.053], [-7.204, 11.089, 19.06], [-12.335, 12.293, 19.054], [-9.317, 13.214, 19.052], [-11.429, 15.315, 19.058], [-0.462, 3.012, 21.328], [2.561, 3.919, 21.325], [-2.578, 5.128, 21.328], [0.445, 6.035, 21.33], [-4.695, 7.244, 21.327], [-5.602, 4.22, 21.329], [-6.812, 9.361, 21.324], [-7.718, 6.337, 21.328], [-8.929, 11.478, 21.322], [-9.836, 8.455, 21.323], [-11.045, 13.595, 21.324], [-11.952, 10.572, 21.324], [-14.067, 12.688, 21.324], [-2.177, 3.412, 22.463], [0.847, 4.318, 22.462], [-4.294, 5.527, 22.463], [-1.27, 6.435, 22.465], [-6.411, 7.645, 22.46], [-3.387, 8.551, 22.462], [-8.528, 9.762, 22.457], [-5.505, 10.669, 22.459], [-10.644, 11.878, 22.457], [-11.551, 8.854, 22.456], [-12.76, 13.995, 22.46], [-13.667, 10.972, 22.458], [-0.06, 1.295, 22.46], [-1.777, 1.695, 23.599], [1.246, 2.603, 23.6], [-3.893, 3.811, 23.602], [-0.87, 4.718, 23.6], [-6.012, 5.929, 23.599], [-2.988, 6.835, 23.601], [-8.128, 8.046, 23.597], [-5.105, 8.952, 23.596], [-10.244, 10.163, 23.595], [-7.222, 11.07, 23.595], [-12.36, 12.278, 23.597], [-9.337, 13.186, 23.593], [-11.452, 15.302, 23.597], [-0.492, 2.988, 25.871], [2.538, 3.91, 25.87], [-2.59, 5.1, 25.866], [0.431, 6.005, 25.87], [-4.723, 7.23, 25.864], [-1.692, 8.133, 25.863], [-6.825, 9.341, 25.862], [-7.746, 6.309, 25.86], [-8.951, 11.468, 25.862], [-9.857, 8.434, 25.857], [-11.055, 13.575, 25.862], [-11.979, 10.543, 25.859], [-14.089, 12.666, 25.861]]}, "structure_relaxed_in_r2scan": {"lattice_angstrom": [[3.93, 3.931, 0.0], [-15.722, 11.792, 0.0], [0.915, 1.555, 44.763]], "species": ["Ti", "Ti", "Ti", "Ti", "Ti", "Ti", "Ti", "Ti", "Ti", "Ti", "Ti", "Ti", "Ti", "C", "C", "C", "C", "C", "C", "C", "C", "C", "C", "C", "C", "C", "Ti", "Ti", "Ti", "Ti", "Ti", "Ti", "Ti", "Ti", "Ti", "Ti", "Ti", "Ti", "Ti", "P", "P", "P", "P", "P", "P", "P", "Ga", "Ga", "Ga", "Ga", "Ga", "Ga", "Ga", "As", "As", "As", "As", "As", "As", "As", "Ga", "Ga", "Ga", "Ga", "Ga", "Ga", "Ga", "P", "P", "P", "P", "P", "P", "P", "Ga", "Ga", "Ga", "Ga", "Ga", "Ga", "Ga", "As", "As", "As", "As", "As", "As", "As", "Ga", "Ga", "Ga", "Ga", "Ga", "Ga", "Ga", "P", "P", "P", "P", "P", "P", "P", "Ga", "Ga", "Ga", "Ga", "Ga", "Ga", "Ga", "As", "As", "As", "As", "As", "As", "As", "Ga", "Ga", "Ga", "Ga", "Ga", "Ga", "Ga", "P", "P", "P", "P", "P", "P", "P", "Ga", "Ga", "Ga", "Ga", "Ga", "Ga", "Ga", "As", "As", "As", "As", "As", "As", "As", "Ga", "Ga", "Ga", "Ga", "Ga", "Ga", "Ga", "P", "P", "P", "P", "P", "P", "P", "Ga", "Ga", "Ga", "Ga", "Ga", "Ga", "Ga", "As", "As", "As", "As", "As", "As", "As", "Ti", "Ti", "Ti", "Ti", "Ti", "Ti", "Ti", "Ti", "Ti", "Ti", "Ti", "Ti", "Ti", "C", "C", "C", "C", "C", "C", "C", "C", "C", "C", "C", "C", "C", "Ti", "Ti", "Ti", "Ti", "Ti", "Ti", "Ti", "Ti", "Ti", "Ti", "Ti", "Ti", "Ti", "Al", "Al", "Al", "Al", "Al", "Al", "Al", "Al", "Al", "Al", "Al", "Al", "Al", "Ti", "Ti", "Ti", "Ti", "Ti", "Ti", "Ti", "Ti", "Ti", "Ti", "Ti", "Ti", "Ti", "C", "C", "C", "C", "C", "C", "C", "C", "C", "C", "C", "C", "C", "Ti", "Ti", "Ti", "Ti", "Ti", "Ti", "Ti", "Ti", "Ti", "Ti", "Ti", "Ti", "Ti", "Al", "Al", "Al", "Al", "Al", "Al", "Al", "Al", "Al", "Al", "Al", "Al", "Al"], "cartesian_positions_angstrom": [[-13.248, 10.724, -16.678], [-3.902, 5.296, -16.667], [-5.088, 10.424, -16.679], [-2.993, 8.344, -16.665], [-11.154, 8.639, -16.682], [-0.859, 6.186, -16.656], [-12.358, 13.753, -16.666], [0.323, 1.074, -16.651], [-8.128, 9.523, -16.679], [-6.015, 7.407, -16.663], [-10.252, 11.638, -16.672], [-1.766, 3.166, -16.644], [1.246, 4.096, -16.634], [-13.664, 12.419, -15.589], [-9.44, 8.206, -15.601], [-5.224, 3.983, -15.571], [-2.175, 4.876, -15.542], [2.948, 3.688, -15.516], [-6.409, 9.129, -15.527], [-8.534, 11.253, -15.536], [-4.291, 7.027, -15.508], [-10.637, 13.363, -15.508], [-0.041, 2.779, -15.454], [-11.536, 10.343, -15.477], [0.842, 5.821, -15.446], [-7.319, 6.124, -15.464], [-6.797, 10.865, -14.471], [-2.563, 6.595, -14.456], [-11.041, 15.096, -14.442], [-4.739, 8.708, -14.402], [-8.963, 12.94, -14.42], [-3.525, 3.642, -14.389], [1.7, 2.32, -14.393], [-9.809, 9.922, -14.404], [-0.474, 4.457, -14.366], [-5.61, 5.721, -14.382], [-7.74, 7.853, -14.38], [-11.942, 12.046, -14.381], [-1.407, 1.487, -14.35], [-9.923, 11.664, -12.542], [-5.892, 7.57, -12.535], [-9.721, 8.05, -12.547], [-1.896, 7.93, -12.522], [-13.738, 12.071, -12.528], [1.875, 3.902, -12.493], [-1.899, 3.591, -12.504], [-7.857, 11.78, -11.258], [-0.036, 0.035, -11.203], [-3.893, 7.821, -11.198], [-3.884, 3.895, -11.173], [-7.813, 7.846, -11.15], [-11.814, 11.834, -11.134], [-0.004, 3.923, -11.092], [-7.825, 9.84, -9.762], [-3.894, 5.871, -9.744], [-11.811, 9.813, -9.776], [-3.947, 9.798, -9.744], [-11.772, 13.799, -9.726], [-0.001, 1.948, -9.694], [-0.024, 5.898, -9.692], [-9.824, 9.825, -8.343], [-5.892, 5.884, -8.327], [-13.741, 13.753, -8.29], [-9.814, 13.753, -8.291], [-5.89, 9.831, -8.283], [-1.974, 1.953, -8.28], [-1.972, 5.9, -8.261], [-13.747, 11.788, -6.948], [-9.823, 7.873, -6.96], [-9.827, 11.78, -6.963], [-1.967, 7.871, -6.944], [-5.896, 7.852, -6.962], [1.964, 3.922, -6.941], [-1.967, 3.924, -6.942], [-11.791, 11.792, -5.61], [-7.861, 7.862, -5.61], [-7.861, 11.792, -5.61], [-3.93, 3.931, -5.61], [-3.93, 7.862, -5.61], [0.0, 0.0, -5.61], [0.0, 3.931, -5.61], [-11.791, 13.758, -4.171], [-7.861, 9.827, -4.171], [-11.791, 9.827, -4.171], [-3.93, 5.896, -4.171], [-3.93, 9.827, -4.171], [0.0, 1.965, -4.171], [0.0, 5.896, -4.171], [-13.756, 13.758, -2.731], [-9.826, 9.827, -2.731], [-9.826, 13.758, -2.731], [-5.896, 5.896, -2.731], [-5.896, 9.827, -2.731], [-1.965, 1.965, -2.731], [-1.965, 5.896, -2.731], [-13.756, 11.792, -1.39], [-9.826, 7.862, -1.39], [-9.826, 11.792, -1.39], [-1.965, 7.862, -1.39], [-5.896, 7.862, -1.39], [1.965, 3.931, -1.39], [-1.965, 3.931, -1.39], [-11.791, 11.792, -0.048], [-7.861, 7.862, -0.048], [-7.861, 11.792, -0.048], [-3.93, 3.931, -0.048], [-3.93, 7.862, -0.048], [0.0, 0.0, -0.048], [0.0, 3.931, -0.048], [-11.791, 13.758, 1.39], [-7.861, 9.827, 1.39], [-11.791, 9.827, 1.39], [-3.93, 5.896, 1.39], [-3.93, 9.827, 1.39], [0.0, 1.965, 1.39], [0.0, 5.896, 1.39], [-13.756, 13.758, 2.83], [-9.826, 9.827, 2.83], [-9.826, 13.758, 2.83], [-5.896, 5.896, 2.83], [-5.896, 9.827, 2.83], [-1.965, 1.965, 2.83], [-1.965, 5.896, 2.83], [-13.756, 11.792, 4.172], [-9.826, 7.862, 4.172], [-9.826, 11.792, 4.172], [-1.965, 7.862, 4.172], [-5.896, 7.862, 4.172], [1.965, 3.931, 4.172], [-1.965, 3.931, 4.172], [-11.791, 11.792, 5.513], [-7.861, 7.862, 5.513], [-7.861, 11.792, 5.513], [-3.93, 3.931, 5.513], [-3.93, 7.862, 5.513], [0.0, 0.0, 5.513], [0.0, 3.931, 5.513], [-11.787, 13.758, 6.948], [-7.86, 9.82, 6.951], [-11.787, 9.828, 6.945], [-3.943, 5.894, 6.96], [-3.92, 9.827, 6.962], [-0.011, 1.967, 6.949], [0.009, 5.896, 6.963], [1.96, 1.972, 8.369], [-9.818, 13.762, 8.383], [-5.893, 9.815, 8.386], [-9.826, 9.816, 8.39], [-1.97, 5.89, 8.383], [-1.957, 1.963, 8.422], [-5.896, 5.892, 8.433], [-9.815, 11.791, 9.713], [-13.757, 11.812, 9.705], [-9.858, 7.842, 9.727], [-1.947, 3.948, 9.749], [-5.889, 7.877, 9.77], [1.978, 3.903, 9.75], [-1.981, 7.829, 9.762], [-11.788, 11.788, 11.018], [-7.898, 7.869, 11.041], [-3.926, 3.895, 11.056], [-15.697, 11.764, 11.071], [0.024, 3.903, 11.109], [-7.881, 11.814, 11.103], [-3.927, 7.859, 11.153], [-11.77, 9.891, 12.515], [-11.546, 13.714, 12.53], [-8.086, 9.795, 12.548], [-0.064, 1.902, 12.547], [-4.107, 5.8, 12.565], [0.256, 5.909, 12.556], [-7.74, 5.982, 12.56], [-9.363, 13.21, 14.498], [-3.931, 3.83, 14.522], [-8.132, 8.035, 14.524], [-1.801, 1.697, 14.522], [-6.003, 5.902, 14.542], [-12.344, 12.286, 14.515], [-10.196, 10.119, 14.531], [-11.508, 15.342, 14.529], [-5.11, 8.977, 14.55], [-0.867, 4.751, 14.538], [1.268, 2.584, 14.583], [-7.246, 11.073, 14.572], [-3.004, 6.824, 14.599], [-2.205, 3.408, 15.595], [-13.695, 10.97, 15.583], [-10.654, 11.857, 15.587], [-6.426, 7.627, 15.606], [0.825, 4.314, 15.631], [-5.518, 10.658, 15.634], [-3.405, 8.558, 15.656], [-1.278, 6.428, 15.656], [-11.562, 8.87, 15.645], [-12.746, 13.989, 15.676], [-0.064, 1.317, 15.69], [-8.502, 9.758, 15.705], [-4.285, 5.533, 15.714], [-11.969, 10.57, 16.77], [-11.04, 13.582, 16.78], [-7.722, 6.341, 16.799], [0.442, 6.036, 16.794], [-8.946, 11.489, 16.785], [-0.489, 3.016, 16.793], [-9.835, 8.451, 16.796], [-14.063, 12.675, 16.792], [-5.605, 4.22, 16.807], [-4.716, 7.246, 16.806], [2.552, 3.925, 16.799], [-2.577, 5.111, 16.808], [-6.81, 9.342, 16.806], [-1.746, 1.741, 19.053], [1.283, 2.642, 19.047], [-3.855, 3.85, 19.057], [-0.823, 4.771, 19.055], [-5.983, 5.97, 19.056], [-2.944, 6.877, 19.056], [-8.094, 8.084, 19.054], [-5.056, 9.004, 19.056], [-10.217, 10.205, 19.04], [-7.181, 11.117, 19.047], [-12.316, 12.321, 19.044], [-9.293, 13.237, 19.042], [-11.41, 15.344, 19.045], [-0.463, 3.012, 21.316], [2.559, 3.918, 21.313], [-2.577, 5.126, 21.319], [0.445, 6.034, 21.319], [-4.695, 7.242, 21.315], [-5.601, 4.219, 21.318], [-6.812, 9.359, 21.31], [-7.719, 6.335, 21.315], [-8.932, 11.476, 21.307], [-9.836, 8.453, 21.31], [-11.046, 13.594, 21.309], [-11.954, 10.57, 21.309], [-14.068, 12.686, 21.312], [-2.175, 3.415, 22.454], [0.848, 4.322, 22.453], [-4.291, 5.53, 22.454], [-1.268, 6.438, 22.457], [-6.409, 7.648, 22.448], [-3.384, 8.554, 22.452], [-8.526, 9.764, 22.446], [-5.503, 10.672, 22.447], [-10.643, 11.88, 22.445], [-11.55, 8.857, 22.443], [-12.759, 13.997, 22.449], [-13.666, 10.974, 22.446], [-0.059, 1.298, 22.449], [-1.771, 1.702, 23.589], [1.25, 2.61, 23.588], [-3.886, 3.818, 23.592], [-0.864, 4.725, 23.592], [-6.006, 5.936, 23.589], [-2.982, 6.843, 23.591], [-8.121, 8.052, 23.584], [-5.099, 8.959, 23.584], [-10.241, 10.168, 23.582], [-7.216, 11.076, 23.58], [-12.355, 12.284, 23.584], [-9.333, 13.191, 23.579], [-11.448, 15.308, 23.584], [-0.507, 2.966, 25.857], [2.527, 3.897, 25.856], [-2.611, 5.086, 25.856], [0.412, 5.991, 25.857], [-4.733, 7.217, 25.846], [-1.699, 8.117, 25.852], [-6.842, 9.324, 25.84], [-7.763, 6.292, 25.843], [-8.964, 11.455, 25.837], [-9.869, 8.415, 25.839], [-11.077, 13.563, 25.84], [-11.998, 10.522, 25.838], [-14.109, 12.65, 25.848]]}}], "notes_on_the_results": {"notes": ["in cells 1 and 2 the two interfaces together are rich in the semiconductor's anions, as the search could choose among a face's endings and add atoms; a real contact with fewer to draw on could have another barrier", "a negative interface energy may mean that the two crystals gain by reacting, or may come from where a free chemical potential was put in its range. The barrier is that of the arrangements found, and another search could give a different one", "the search could add or remove atoms at the chemical potentials given, as if from a reservoir, and the interface energy includes what that gained; had the two crystals been their only source, with pure elements left over or the alloy's proportions shifted, the same cells would give 1.08 J/m², or less if those elements reacted in turn", "along (001) this ordered alloy is a stack of pure planes, and the search tried only three of each face's four endings, so which parent compound's layer meets the contact, and a surplus of up to a plane, may come from that limit or from only a slight preference"]}, "run_times": ["structure search with the learned potential PET-MAD, 3 runs (231 to 276 atoms): 917 to 1,661 s each on 16 vCPUs (AMD EPYC).", "r²SCAN relaxation in our DFT code, 2 runs (231 to 276 atoms): 416 to 468 s each on 60 vCPUs (Intel Xeon).", "r²SCAN single point in our DFT code (231 atoms): 748 s on 60 vCPUs (Intel Xeon).", "r²SCAN single point in our DFT code (276 atoms): 537 s on 60 vCPUs (Intel Xeon)."]}